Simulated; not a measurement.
{"formula": "NbPd2", "space_group": "I4/mmm", "property": "plasma frequency and Fermi velocity", "method": {"name": "r²SCAN", "program": "The DFT code and BoltzTraP2 26.3.1", "known_error": "In our tests on 28 metals, its plasma frequencies missed the measured ones by 13% in the median and were mostly too high, most of all in the magnets Fe and FeSn, at 1.7 and 2.6 times the measured."}, "notes": ["BoltzTraP2 interpolated the bands from 387 irreducible k-points. The sums over the Fermi surface are at 300 K, without spin–orbit coupling. The plasma frequency is Drude's, unscreened. All electrons are taken to have one mean free path λ, which isn't calculated. Correlations that make electrons heavier are left out."], "caution": "The crystal's structure or ground state is in some doubt; see the notes after the results.", "values": {"plasma_frequency_eV": 4.35, "rms_fermi_velocity_1e5_m_per_s": 4.53, "resistivity_times_mean_free_path_1e-16_ohm_m2": 12.9, "lowest_plasma_frequency_eV": 4.23, "highest_plasma_frequency_eV": 4.6, "resistivity_times_mean_free_path_along_best_axis_1e-16_ohm_m2": 11.0, "resistivity_times_mean_free_path_along_worst_axis_1e-16_ohm_m2": 14.1}, "structure": {"cell": {"a": 3.367, "c": 8.416}, "sites": [["Nb", "2a", 0, 0, 0], ["Pd", "4e", 0, 0, 0.3366]], "relaxed_in": "r²SCAN", "starting_structure": "a guess, made by putting other elements into a known structure and scaling its cell"}, "ground_state": {"method": "r²SCAN", "program": "dft", "energy_above_hull_meV_per_atom": 47, "magnetic_order": "none"}, "notes_on_the_results": {"notes": ["The plasma frequency is 4.23 eV in the ab plane and 4.60 along c, with a root mean square of 4.35. On their own k-mesh, these sums have 0.56 states per eV and atom at the Fermi level.", "The resistivity times λ is 14.1 × 10⁻¹⁶ Ω m² in the ab plane and 11.0 along c, with a harmonic mean of 12.9.", "The remaining notes are on the crystal's structure and ground state.", "The crystal lies 47 meV per atom above another structure of this formula, one from the Materials Project in space group Immm."]}, "run_times": {"this_property": ["r²SCAN single point with band energies, 3 runs (3 atoms, 864 k-points): from 6 s (bands at 153 k-points) to 9 s (bands at 387 k-points) on 4 vCPUs (AMD EPYC), summing to 21 s.", "BoltzTraP2, band interpolation and Boltzmann transport, 2 runs (3 atoms, 4 bands): 9 s (153 irreducible k-points) and 10 s (387 irreducible k-points) on 4 vCPUs (AMD EPYC).", "Together these used 2.7 vCPU-minutes."]}}